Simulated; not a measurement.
{"formula": "WPt6Cu", "space_group": "P4/mmm", "property": "relaxed structure and formation energy", "method": {"name": "r²SCAN", "program": "our DFT code", "known_error": "On alloys and other crystals with few anions or none in our tests, it missed measured formation enthalpies by 0.05 eV per atom and volumes by 1.5% on average. Its competing phases and elements may have used any of our builds. Put on one zero, their energies agreed within 0.13 meV per atom in nine of ten, but about one magnetic run in fifty ended in another state."}, "notes": ["A learned potential took the relaxation's first steps, and DFT finished it. No distortion of lower symmetry was looked for, except any that an order of spins or orbitals brings, so the crystal may be unstable against one.", "The values with spin–orbit coupling rest on a further run, with no atom moved. All the others leave it out. In our tests on six compounds, our DFT code and VASP differed by 0.01 eV per atom on average in the coupling's effect on the formation energy.", "The hull is built from a list of measured and predicted phases of these elements, in the same method. Most of those were relaxed by a learned potential and then loosely by DFT, which in a few left the potential's cell as it was.", "In our tests the cohesive energies of 22 transition metals missed by 0.4 eV per atom on average, and a compound carries its elements' errors in proportion.", "The states at the Fermi level are averaged over about 0.1 eV.", "A label such as Pt1 counts that element's sites, in the structure's order.", "The formation energy is relative to bcc W, fcc Pt and fcc Cu."], "caution": "Some of these results are doubtful; see the notes after them.", "values": {"formation_energy_eV_per_atom": -0.244, "energy_above_hull_meV_per_atom": 29, "cohesive_energy_eV_per_atom": 5.99, "band_gap_eV": 0.0, "states_at_fermi_level_per_eV_per_atom": 0.58, "unenhanced_sommerfeld_coefficient_mJ_per_K2_per_mol_of_atoms": 1.37, "density_g_per_cm3": 19.83, "volume_Å3_per_atom": 14.84, "magnetic_order": "none", "formation_energy_with_spin_orbit_eV_per_atom": -0.225, "band_gap_with_spin_orbit_eV": 0.0, "states_at_fermi_level_with_spin_orbit_per_eV_per_atom": 0.59, "dimensions_of_bonding": 3, "is_polar": false, "nearest_neighbours_Å": {"Pt–Pt": 2.74, "W–Pt": 2.74, "Pt–Cu": 2.76}, "neighbours": {"W": "12 Pt (8 at 2.74 and 4 at 2.78 Å) [cuboctahedron]", "Pt1": "8 Pt at 2.74 Å and 4 W at 2.78 Å [cuboctahedron]", "Pt2": "8 Pt at 2.76 Å and 4 Cu at 2.78 Å [cuboctahedron]", "Pt3": "2 W at 2.74 Å, 8 Pt (2 at 2.74, 2 at 2.76 and 4 at 2.78 Å) and 2 Cu at 2.76 Å [cuboctahedron]", "Cu": "12 Pt (8 at 2.76 and 4 at 2.78 Å) [cuboctahedron]"}, "shortest_distances_of_other_pairs_Å": {"W–Cu": 3.84, "W–W": 3.93, "Cu–Cu": 3.93}, "lowest_mixture_of_other_formulas": [{"formula": "WPt4", "space_group": "I4/m", "share_of_atoms": 0.469, "formation_energy_eV_per_atom": -0.276, "structure_is_by_analogy": true}, {"formula": "WPt8", "space_group": "I4/mmm", "share_of_atoms": 0.281, "formation_energy_eV_per_atom": -0.208, "structure_is_from": "OQMD"}, {"formula": "PtCu", "space_group": "R-3m", "share_of_atoms": 0.25, "formation_energy_eV_per_atom": -0.184, "structure_is_from": "the Materials Project"}], "energy_above_that_mixture_meV_per_atom": -10}, "structure": {"cell": {"a": 3.932, "c": 7.679}, "sites": [["W", "1a", 0, 0, 0], ["Pt", "1c", 0.5, 0.5, 0], ["Pt", "1d", 0.5, 0.5, 0.5], ["Pt", "4i", 0, 0.5, 0.2477], ["Cu", "1b", 0, 0, 0.5]], "relaxed_in": "r²SCAN", "before_relaxation": {"source": "a calculated one from the Open Quantum Materials Database", "space_group": "P4/mmm", "cell": {"a": 3.962, "c": 7.76}, "sites": [["W", "1a", 0, 0, 0], ["Pt", "1c", 0.5, 0.5, 0], ["Pt", "1d", 0.5, 0.5, 0.5], ["Pt", "4i", 0, 0.5, 0.247], ["Cu", "1b", 0, 0, 0.5]]}}, "notes_on_the_results": {"notes": ["The crystal lies 29 meV per atom above another structure of this formula, one built by analogy with a form of UPt₆Cu, in space group P4/mmm too but with its atoms arranged differently. That structure has a formation energy of −0.273 eV per atom and 14.8 Å³ per atom, and is listed with 8 atoms in its primitive cell. On its own mesh of k-points, that structure's gap is zero in r²SCAN.", "The relaxed crystal is itself among the listed phases, one from OQMD.", "No lower state came from starting with parallel or opposed spins."]}, "run_times": {"relaxation_and_ground_state": ["The learned potential PET-MAD, first guess at the structure, which DFT may not use (8 atoms): 9 s on 4 vCPUs (Intel Xeon).", "Our DFT code, r²SCAN single point, 12 runs: from 6 s (8 atoms, 294 k-points, light settings) to 27 s (16 atoms, 196 k-points, spin-polarised, light settings) on 4 vCPUs (AMD EPYC), summing to 2.7 min.", "Our DFT code, r²SCAN single point (16 atoms, 192 k-points, spin-polarised, light settings): 14 s on 16 vCPUs (AMD EPYC).", "Our DFT code, r²SCAN relaxation (8 atoms, 300 k-points, 5 steps): 16 s on 4 vCPUs (AMD EPYC).", "Our DFT code, r²SCAN single point with band energies (8 atoms, 384 k-points, bands at 175 k-points): 15 s on 4 vCPUs (AMD EPYC).", "Our DFT code, r²SCAN single point with density of states (8 atoms, 144 k-points, 1,152-point k-mesh for the density of states): 13 s on 4 vCPUs (AMD EPYC).", "Our DFT code, r²SCAN+SOC single point with density of states (8 atoms, 144 k-points, 1,152-point k-mesh for the density of states): 18 s on 16 vCPUs (AMD EPYC).", "Together these used 23 vCPU-minutes."]}}